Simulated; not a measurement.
{"formula": "Zn2SeS", "space_group": "P-4m2", "property": "Seebeck coefficient against doping and temperature", "of": {"carriers": "electrons"}, "method": {"name": "Boltzmann equation at a constant relaxation time, on r²SCAN's bands with spin–orbit coupling", "program": "The DFT code and BoltzTraP2 26.3.1"}, "notes": ["BoltzTraP2 interpolated the bands from 182 k-points that symmetry leaves distinct, and misses further points near the edges by about 1 meV.", "Each mass is that of one parabolic band with as many electrons and the same conductivity or Seebeck coefficient.", "The values without an axis are for grains of all orientations side by side.", "While one sign of carrier conducts, the coefficient depends on how the relaxation time changes with energy, and not on its length. The second set of values has scattering in proportion to the density of states, which in doped crystals missed measurements by more, nearly always falling short, and sometimes had the wrong sign.", "The highest power factor is sought among the dopings of 10¹⁷ to 10²¹ per cm³ that give the coefficient the carriers' own sign, and leave the Fermi level within 0.5 eV of the gap.", "Doping only moves the Fermi level in the static crystal's bands, which is crude at 10²¹ per cm³. Phonon drag and polarons are left out, and whether the crystal can be so doped or so heated isn't calculated.", "The remaining notes are on the crystal's structure and ground state.", "The gap in r²SCAN is typically 20 to 30% too narrow, by our tests."], "caution": "Some of these results are doubtful; see the notes after them.", "structure": {"cell": {"a": 3.909, "c": 5.527}, "sites": [["Zn", "2g", 0, 0.5, 0.2629], ["Se", "1a", 0, 0, 0], ["S", "1c", 0.5, 0.5, 0.5]], "relaxed_in": "r²SCAN", "starting_structure": "a calculated one from the Materials Project"}, "values": {"net_doping_per_cm3": [1e+18, 1e+19, 1e+20, 1e+21], "seebeck_coefficient_microvolt_per_K": {"300 K": [-264, -101, -27, null], "600 K": [-355, -171, -53, null], "900 K": [-411, -221, -79, null]}, "seebeck_coefficient_with_scattering_by_density_of_states_microvolt_per_K": {"300 K": [-215, -65, -9, null], "600 K": [-300, -122, -19, null], "900 K": [-352, -165, -32, null]}, "seebeck_coefficient_by_axis_microvolt_per_K": {"a": {"300 K": [-264, -101, -27, null], "600 K": [-355, -171, -53, null], "900 K": [-411, -221, -79, null]}, "c": {"300 K": [-265, -101, -27, null], "600 K": [-355, -172, -53, null], "900 K": [-411, -221, -79, null]}}, "conductivity_over_relaxation_time_1e18_per_ohm_m_s": {"300 K": [0.16, 1.5, 12, null], "600 K": [0.15, 1.5, 11, null], "900 K": [0.14, 1.4, 11, null]}, "conductivity_over_relaxation_time_by_axis_1e18_per_ohm_m_s": {"a": {"300 K": [0.16, 1.5, 12, null], "600 K": [0.15, 1.5, 11, null], "900 K": [0.14, 1.4, 11, null]}, "c": {"300 K": [0.16, 1.6, 12, null], "600 K": [0.15, 1.5, 12, null], "900 K": [0.14, 1.4, 11, null]}}, "fermi_level_above_the_conduction_band_bottom_eV": {"300 K": [-0.01, 0.09, 0.39, null], "600 K": [-0.08, 0.07, 0.38, null], "900 K": [-0.18, 0.03, 0.37, null]}, "conductivity_mass_in_electron_masses": {"300 K": [0.17, 0.18, 0.24, null], "600 K": [0.19, 0.19, 0.25, null], "900 K": [0.2, 0.2, 0.25, null]}, "seebeck_mass_in_electron_masses": {"300 K": [0.16, 0.17, 0.19, null], "600 K": [0.17, 0.17, 0.19, null], "900 K": [0.18, 0.18, 0.2, null]}, "highest_power_factor_over_relaxation_time_1e10_W_per_m_K2_s": {"300 K": 1.6, "600 K": 4.4, "900 K": 7.9}, "doping_at_that_power_factor_per_cm3": {"300 K": 6e+18, "600 K": 2e+19, "900 K": 3e+19}, "seebeck_coefficient_at_that_power_factor_microvolt_per_K": {"300 K": -130, "600 K": -135, "900 K": -137}, "gap_of_these_bands_eV": 2.08}, "ground_state": {"method": "r²SCAN", "program": "dft", "energy_above_hull_meV_per_atom": 10, "magnetic_order": "none"}, "notes_on_the_results": {"notes": ["The bands have a gap of 2.08 eV, against a gap of 2.16 eV without spin–orbit coupling.", "Within 0.3 eV of their bottom, the conduction bands have minima at Γ (one valley).", "A null Seebeck coefficient at one doping is where the Fermi level would lie over 0.5 eV beyond the gap, which wasn't calculated."], "on_the_method": {"known_error": "In our only tests with gaps over 1 eV in r²SCAN, on three oxides and TiCoSb, whose gaps reach 2.2 eV, it fell short of all 14 measured coefficients, typically by a third."}}, "run_times": {"this_property": ["r²SCAN+SOC single point with band energies, 4 runs (4 atoms, 96 k-points): from 6 s (bands at 3 k-points) to 20 s (bands at 86 k-points) on 4 vCPUs (AMD EPYC), summing to 56 s.", "BoltzTraP2, band interpolation and Boltzmann transport (4 atoms, 8 bands, 182 irreducible k-points): 26 s on 4 vCPUs (AMD EPYC).", "BoltzTraP2, band interpolation and search for valleys (4 atoms, 8 bands, 182 irreducible k-points): 29 s on 4 vCPUs (AMD EPYC).", "Together these used 7.4 vCPU-minutes."]}}